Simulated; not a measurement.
{"formula": "Sc3TiN4", "space_group": "Cmmm", "property": "electric field gradients and quadrupole couplings", "method": {"name": "r²SCAN", "program": "dft", "known_error": "In our tests on 74 crystals, 83 quadrupole couplings of various elements lay typically 10% from the measured ones, and within 25% four times in five, though small ones can be far off."}, "notes": ["The gradients are for atoms at rest. Vzz is the tensor's principal value of largest size. A coupling is the size of eQVzz/h, for the isotope's tabulated quadrupole moment Q (Stone, IAEA, INDC(NDS)-0833, 2021). A site's number counts its element's sites in the structure's order."], "caution": "Some of these results are doubtful; see the notes after them.", "values": {"sites": {"Sc1": {"Vzz_1e21_V_per_m2": 0.2, "asymmetry": 0.23, "Vzz_axis": "along c", "isotope": "45Sc", "quadrupole_coupling_size_MHz": 1.06, "highest_NQR_line_MHz": 0.226}, "Sc2": {"Vzz_1e21_V_per_m2": 0.25, "asymmetry": 0.84, "Vzz_axis": "at 34° to its shortest bond (to N)", "isotope": "45Sc", "quadrupole_coupling_size_MHz": 1.35, "highest_NQR_line_MHz": 0.268}, "Ti": {"Vzz_1e21_V_per_m2": -0.67, "asymmetry": 0.64, "isotope": "49Ti", "quadrupole_coupling_size_MHz": 4.03, "highest_NQR_line_MHz": 0.825}, "N1": {"Vzz_1e21_V_per_m2": -0.93, "asymmetry": 0.15, "isotope": "14N", "quadrupole_coupling_size_MHz": 0.459, "highest_NQR_line_MHz": 0.362}, "N2": {"Vzz_1e21_V_per_m2": 0.86, "asymmetry": 0.03, "isotope": "14N", "quadrupole_coupling_size_MHz": 0.426, "highest_NQR_line_MHz": 0.322}}}, "structure": {"cell": {"a": 6.262, "b": 8.827, "c": 3.123}, "sites": [["Sc", "2a", 0, 0, 0], ["Sc", "4f", 0.25, 0.25, 0.5], ["Ti", "2b", 0.5, 0, 0], ["N", "4h", 0.2601, 0, 0.5], ["N", "4i", 0, 0.2561, 0]], "relaxed_in": "r²SCAN", "starting_structure": "a calculated one from the Alexandria database"}, "ground_state": {"method": "r²SCAN", "program": "dft", "energy_above_hull_meV_per_atom": 3, "magnetic_order": "none"}, "notes_on_the_results": {"notes": ["At Ti, N1 and N2, a coarser mesh of k-points may change the gradient by up to a quarter, or by 0.04 × 10²¹ V/m² where it is small.", "Where the asymmetry is near 1, Vzz's sign and axis say little."]}, "run_times": {"this_property": ["r²SCAN single point with electric field gradients, 2 runs (8 atoms): 8 s (2,000 k-points) and 9 s (4,394 k-points) on 16 vCPUs (AMD EPYC)."]}}